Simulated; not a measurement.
{"material": "amorphous Hf₆₂Al₂₄La₁₄ oxide", "family": "amorphous high-κ oxides", "design": {"base": "Hf", "second": "La", "second_percent": 14, "third": "Al", "third_percent": 24, "fourth": null, "fourth_percent": 0, "nitrogen": 0}, "nominal_atomic_percent": {"Al": 8.54, "Hf": 22.06, "La": 4.98, "O": 64.41}, "method": "One cell of this glass, which learned potentials quenched from the melt and DFT then relaxed. One cell's values scatter about the glass's. Springs kept the hot anions from pairing. So fast a quench leaves more disorder than a real glass has, and the composition may really crystallise or unmix. VASP then calculated the cells in r²SCAN+rVV10 at one k-point, without spin. A cell counts as relaxed if no force is over 0.15 eV/Å. A learned potential proposes how the ions follow a strain or a field, and directions in which it slides are pinned. That can leave one cell's modulus a fifth too high. The moduli are Voigt's averages, an upper bound. Neighbours are counted within 1.32 times the cation's usual distance to its three nearest anions, and their means are over the cations. The mean bond length averages each kind of bond's median. The formation energy is from the elements' crystals and molecules, whose runs had their own cutoff and k-meshes, with no correction. The electrons' responses are plain r²SCAN's. The spectrum is of independent electrons on a finer mesh, with the empty bands raised by HSE06's shift. Tauc's line is fitted where α is 30,000 to 200,000 per cm, and no gap is given where it ends well below the cells' lowest transitions. The index is at 633 nm, from ε∞ in a finite field, with that spectrum's dispersion.", "check_against_measurements": {"summary": "Against measurements on dense films and bulk glasses of oxides and oxynitrides, this method's mean error, and its root-mean-square error in a change, were: density 1% low and 5% (45 cases); Young's modulus 18% low and 21% (29 cases); index 1% high and 3% (34 cases); dielectric constant κ 3% low and 37% (76 cases); Tauc gap 13% low and 23% (31 cases, and 1 with no value). Over amorphous materials of all sorts, they were 1% high and 2% for 50 bond lengths, and 1% high and 13% for 53 coordination numbers. No formation energy or thermal conductivity was compared.", "properties": {"density": {"bar": "met", "least_change_taken_as_resolved": "12%"}, "Young's modulus": {"bar": "missed, with an error in a change of 21% (23% among films), against a bar of 11% and 64% for predicting no change", "least_change_taken_as_resolved": "26%"}, "refractive index": {"bar": "missed, with an error in a change of 4.1% among films, against a bar of 3.5% and 19% for predicting no change", "least_change_taken_as_resolved": "7%"}, "dielectric constant κ": {"bar": "missed, with an error in a change of 37% (45% among films), against a bar of 15% and 90% for predicting no change", "least_change_taken_as_resolved": "57%"}, "Tauc gap": {"bar": "missed, with an error in a change of 23%, against a bar of 9% and 39% for predicting no change", "least_change_taken_as_resolved": "26%"}, "mean bond length": {"bar": "missed, with an error in a change of 2.7% among films, against a bar of 2% and 22% for predicting no change", "least_change_taken_as_resolved": "4%"}, "mean coordination number": {"bar": "missed, with an error in a change of 13% (15% among films), against a bar of 10% and 69% for predicting no change", "least_change_taken_as_resolved": "17%"}}}, "atoms_in_the_cell": {"Al": 9, "Hf": 22, "La": 5, "O": 65}, "density_g_per_cm3": 7.678, "youngs_modulus_gpa": 136.32, "mean_coordination": 6.0, "mean_bond_length_angstrom": 2.137, "formation_energy_ev_per_atom": -3.648, "static_dielectric_constant": 16.788, "refractive_index": 1.992, "tauc_gap_ev": 5.659, "bulk_modulus_gpa": 123.554, "shear_modulus_gpa": 51.789, "electronic_dielectric_constant": 3.867, "hse06_gap_between_levels_at_gamma_ev": 5.634, "failures": [], "structure_from_the_learned_potential": {"cubic_cell_side_angstrom": 10.883, "positions_angstrom": {"Al": [[0.937, 0.428, 1.096], [3.182, 9.808, 3.163], [4.874, 6.593, 1.298], [5.799, 1.978, 3.004], [5.606, 8.641, 3.382], [9.6, 2.687, 8.893], [10.328, 9.813, 9.802], [7.818, 3.644, 2.491], [6.965, 10.778, 4.685]], "Hf": [[3.853, 3.652, 0.479], [2.098, 1.468, 8.959], [8.672, 9.186, 2.059], [1.232, 2.949, 6.317], [7.724, 0.943, 0.18], [3.96, 7.163, 5.825], [6.256, 5.549, 4.099], [9.724, 5.18, 4.217], [3.191, 5.018, 8.467], [2.435, 5.205, 3.432], [9.644, 6.452, 9.795], [2.037, 8.833, 8.495], [7.065, 4.465, 10.301], [0.105, 10.76, 6.524], [7.422, 2.843, 6.383], [5.315, 2.404, 8.753], [9.785, 1.251, 3.753], [0.545, 6.229, 6.735], [0.431, 8.379, 4.413], [7.076, 8.392, 10.316], [7.545, 10.512, 7.885], [2.544, 1.867, 3.044]], "La": [[4.108, 10.818, 6.225], [1.18, 7.69, 0.993], [10.864, 3.657, 0.824], [4.306, 10.282, 0.035], [7.167, 6.383, 7.309]], "O": [[8.614, 10.225, 9.767], [10.533, 10.26, 4.52], [5.484, 4.918, 1.002], [6.601, 2.53, 10.407], [4.323, 2.237, 2.115], [3.548, 8.646, 7.124], [3.254, 10.7, 8.716], [9.196, 4.329, 9.451], [3.2, 6.283, 1.852], [4.212, 5.467, 4.403], [4.605, 6.032, 7.384], [10.862, 8.152, 9.53], [8.043, 5.443, 3.135], [9.743, 6.404, 7.809], [8.049, 1.278, 4.893], [2.255, 3.254, 4.509], [6.475, 10.188, 6.234], [10.121, 6.905, 5.201], [0.008, 9.944, 0.601], [0.565, 1.537, 2.479], [3.328, 2.887, 7.954], [4.886, 4.301, 9.578], [1.961, 6.744, 5.078], [6.218, 0.434, 9.31], [5.747, 1.881, 6.804], [7.518, 6.391, 9.707], [5.529, 0.657, 4.072], [1.949, 4.735, 6.911], [10.686, 1.73, 5.494], [6.964, 9.931, 0.827], [8.764, 7.895, 0.426], [4.26, 8.855, 4.554], [8.309, 4.225, 0.92], [9.274, 10.103, 7.103], [7.68, 4.752, 5.616], [5.311, 7.718, 0.014], [1.861, 8.665, 3.082], [2.309, 3.711, 1.946], [7.202, 1.949, 1.948], [8.529, 1.848, 7.722], [0.895, 8.863, 6.466], [0.059, 5.819, 0.212], [5.867, 7.044, 2.696], [9.394, 1.848, 10.462], [0.639, 10.566, 8.686], [6.823, 3.898, 8.081], [1.921, 6.766, 8.248], [9.063, 0.215, 2.116], [6.052, 7.089, 5.381], [6.963, 8.623, 8.359], [0.38, 2.622, 8.258], [9.406, 3.228, 3.264], [4.588, 9.418, 2.175], [2.815, 0.297, 4.266], [2.647, 8.699, 10.376], [1.222, 1.641, 10.765], [2.549, 0.053, 1.717], [6.371, 3.504, 3.697], [7.25, 9.357, 3.607], [2.394, 4.443, 10.249], [3.885, 1.895, 10.266], [10.127, 8.112, 2.797], [10.636, 4.418, 5.862], [0.443, 5.41, 3.061], [1.885, 1.022, 6.803]]}}, "structure_relaxed_by_dft": {"cubic_cell_side_angstrom": 10.849, "positions_angstrom": {"Al": [[0.909, 0.424, 1.106], [3.168, 9.778, 3.16], [4.848, 6.569, 1.292], [5.782, 1.961, 3.005], [5.595, 8.62, 3.378], [9.578, 2.675, 8.86], [10.286, 9.789, 9.77], [7.792, 3.64, 2.478], [6.947, 10.735, 4.678]], "Hf": [[3.859, 3.622, 0.485], [2.095, 1.478, 8.94], [8.654, 9.162, 2.031], [1.241, 2.951, 6.292], [7.71, 0.944, 0.189], [3.946, 7.129, 5.8], [6.23, 5.534, 4.075], [9.671, 5.176, 4.206], [3.189, 5.005, 8.447], [2.414, 5.179, 3.434], [9.612, 6.436, 9.761], [2.025, 8.812, 8.473], [7.051, 4.44, 10.256], [0.107, 10.741, 6.504], [7.406, 2.838, 6.347], [5.303, 2.39, 8.716], [9.749, 1.254, 3.748], [0.549, 6.22, 6.712], [0.418, 8.363, 4.399], [7.045, 8.358, 10.273], [7.519, 10.497, 7.847], [2.533, 1.853, 3.033]], "La": [[4.092, 10.771, 6.22], [1.177, 7.659, 0.997], [10.846, 3.655, 0.827], [4.292, 10.267, 0.039], [7.154, 6.383, 7.273]], "O": [[8.576, 10.197, 9.73], [10.499, 10.246, 4.502], [5.471, 4.895, 1.027], [6.557, 2.515, 10.4], [4.319, 2.198, 2.093], [3.535, 8.602, 7.105], [3.239, 10.662, 8.676], [9.161, 4.318, 9.399], [3.177, 6.265, 1.849], [4.198, 5.434, 4.394], [4.604, 6.011, 7.365], [10.83, 8.135, 9.485], [8.005, 5.437, 3.094], [9.706, 6.393, 7.776], [8.02, 1.27, 4.894], [2.259, 3.247, 4.496], [6.448, 10.121, 6.211], [10.082, 6.896, 5.191], [10.821, 9.909, 0.612], [0.555, 1.545, 2.481], [3.337, 2.878, 7.917], [4.882, 4.291, 9.561], [1.95, 6.721, 5.054], [6.192, 0.431, 9.277], [5.755, 1.838, 6.786], [7.483, 6.37, 9.679], [5.505, 0.64, 4.069], [1.959, 4.732, 6.886], [10.64, 1.738, 5.494], [6.937, 9.899, 0.816], [8.744, 7.865, 0.408], [4.231, 8.817, 4.535], [8.299, 4.2, 0.908], [9.247, 10.064, 7.079], [7.694, 4.747, 5.577], [5.278, 7.692, 0.005], [1.855, 8.632, 3.077], [2.321, 3.693, 1.946], [7.183, 1.951, 1.953], [8.509, 1.835, 7.693], [0.898, 8.835, 6.45], [0.077, 5.8, 0.189], [5.84, 7.029, 2.683], [9.373, 1.84, 10.423], [0.628, 10.553, 8.664], [6.804, 3.877, 8.046], [1.915, 6.737, 8.246], [9.026, 0.235, 2.103], [6.031, 7.079, 5.351], [6.954, 8.594, 8.32], [0.394, 2.625, 8.238], [9.369, 3.226, 3.274], [4.581, 9.404, 2.174], [2.786, 0.292, 4.268], [2.634, 8.686, 10.355], [1.221, 1.629, 10.745], [2.524, 0.046, 1.722], [6.348, 3.484, 3.709], [7.243, 9.329, 3.595], [2.383, 4.388, 10.214], [3.87, 1.877, 10.225], [10.091, 8.079, 2.784], [10.616, 4.413, 5.835], [0.433, 5.388, 3.035], [1.884, 1.028, 6.785]]}}, "run_times": ["melt and quench on the learned potential PET-MAD-S 1.6 (with VASP's single points, to correct its pressure), 6 runs (96 to 104 atoms): 3,396 to 7,679 s each on 4 vCPUs (AMD EPYC, Intel Xeon).", "r²SCAN+rVV10 relaxation in VASP, 6 runs (96 to 104 atoms): 369 to 1,918 s each on 16 vCPUs (AMD EPYC, Intel Xeon).", "r²SCAN response to a field in VASP, 4 runs (96 to 104 atoms): 1,145 to 2,404 s each on 16 vCPUs (AMD EPYC, Intel Xeon).", "r²SCAN+rVV10 force constants in VASP, 4 runs (96 to 104 atoms): 622 to 1,800 s each on 16 vCPUs (AMD EPYC, Intel Xeon).", "r²SCAN+rVV10 elastic constants in VASP, 6 runs (96 to 104 atoms): 1,087 to 6,030 s each on 16 vCPUs (AMD EPYC).", "HSE06 levels in VASP, 4 runs (96 to 104 atoms): 297 to 467 s each on 16 vCPUs (AMD EPYC).", "r²SCAN optical spectrum in VASP, 4 runs (96 to 104 atoms): 729 to 2,515 s each on 16 vCPUs (AMD EPYC, Intel Xeon)."]}